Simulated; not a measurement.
{"formula": "C10H10BiBr5N2", "space_group": "P-1", "property": "orbital make-up of the electronic states", "method": {"name": "r²SCAN+rVV10, with Löwdin's projections of the states", "program": "our DFT code", "known_error": "In our tests on 61 crystals, our DFT code and VASP agreed within 0.05 eV on a centre and 1 point on a share nine times in ten, but another choice of orbitals often changes a share by 10 to 60% of itself, and typically moves a centre by 0.1 eV, or by 0.3 for an early metal's d and 0.7 for a metal's p."}, "notes": ["Our DFT code projects the states on free atoms' orbitals, made orthogonal by Löwdin's method, and our own script averages over energy, so counts and shares are approximate.", "A shell's centre is the mean energy of the middle 80% of its filled states, over all its element's atoms, and its marks are the means around their 10% and 90% points. Its count includes its share of the bonds, so a formally empty shell has one too.", "Energies are from the valence-band top, and states are counted down to −12 eV, or −17 for Bi 6s. A shell may have gaps between its marks, so its centre is a mean and needn't be a level. Weight in a distant band can pull a mark far out, and the centre too.", "The shares of the highest filled and the lowest empty state are means over any states that are degenerate with them. Those within 0.3 eV can differ, since a flatter band nearby can outweigh that state.", "The rest of the states lies in shells that aren't named, such as most elements' outer s, or in no orbital, as between the atoms.", "These states are calculated without spin–orbit coupling, which would split Bi 6p and Br 4p."], "caution": "Some of these results are doubtful; see the notes after them.", "structure": {"cell": {"a": 8.44, "b": 10.18, "c": 11.13, "alpha": 113.22, "beta": 101.46, "gamma": 99.74}, "sites": [["N", "2i", 0.1501, 0.2307, 0.4442], ["N", "2i", 0.2698, 0.3633, 0.1288], ["H", "2i", 0.0537, 0.954, 0.6339], ["H", "2i", 0.0831, 0.691, 0.7894], ["H", "2i", 0.0759, 0.1744, 0.0631], ["H", "2i", 0.2131, 0.8188, 0.4876], ["H", "2i", 0.2117, 0.5725, 0.6812], ["H", "2i", 0.2149, 0.1705, 0.3842], ["H", "2i", 0.3229, 0.7086, 0.355], ["H", "2i", 0.3349, 0.3042, 0.0686], ["H", "2i", 0.35, 0.4184, 0.5259], ["H", "2i", 0.4607, 0.5553, 0.1986], ["Bi", "2i", 0.4336, 0.9346, 0.1565], ["C", "2i", 0.0036, 0.8377, 0.562], ["C", "2i", 0.0159, 0.6089, 0.3883], ["C", "2i", 0.0365, 0.3703, 0.2137], ["C", "2i", 0.0894, 0.7593, 0.4789], ["C", "2i", 0.1052, 0.523, 0.2978], ["C", "2i", 0.1216, 0.2923, 0.1299], ["C", "2i", 0.1449, 0.4575, 0.6138], ["C", "2i", 0.2257, 0.3745, 0.5291], ["C", "2i", 0.261, 0.5916, 0.2936], ["C", "2i", 0.3411, 0.5089, 0.2075], ["Br", "2i", 0.1331, 0.8756, 0.216], ["Br", "2i", 0.2565, 0.9943, 0.9241], ["Br", "2i", 0.3688, 0.6368, 0.965], ["Br", "2i", 0.3781, 0.1217, 0.6468], ["Br", "2i", 0.5021, 0.2474, 0.3434]], "relaxed_in": "r²SCAN+rVV10", "starting_structure": "a measured one from the Crystallography Open Database"}, "values": {"filled_shells": {"N 2p": {"electrons_per_atom": 3.2, "centre_eV": -7.11, "lower_mark_eV": -10.7, "upper_mark_eV": -3.2}, "H 1s": {"electrons_per_atom": 0.6, "centre_eV": -6.63, "lower_mark_eV": -10.2, "upper_mark_eV": -4.1}, "Bi 6s": {"electrons_per_atom": 2.0, "centre_eV": -9.1, "lower_mark_eV": -12.7, "upper_mark_eV": -2.5}, "Bi 6p": {"electrons_per_atom": 1.7, "centre_eV": -2.77, "lower_mark_eV": -3.1, "upper_mark_eV": -2.4}, "C 2p": {"electrons_per_atom": 2.6, "centre_eV": -5.42, "lower_mark_eV": -9.5, "upper_mark_eV": -2.0}, "Br 4p": {"electrons_per_atom": 5.5, "centre_eV": -1.08, "lower_mark_eV": -2.7, "upper_mark_eV": -0.4}}, "shares_within_0.3_eV_of_the_valence_band_top_percent": {"Br 4p": 86, "Bi 6s": 12, "C 2p": 1, "Bi 6p": 1, "the rest": 1}, "shares_within_0.3_eV_of_the_conduction_band_bottom_percent": {"C 2p": 73, "N 2p": 23, "Br 4p": 1, "the rest": 3}, "shares_of_the_highest_filled_state_percent": {"Br 4p": 85, "Bi 6s": 12, "C 2p": 1, "Bi 6p": 1, "the rest": 1}, "shares_of_the_lowest_empty_state_percent": {"C 2p": 73, "N 2p": 24, "the rest": 3}}, "ground_state": {"method": "r²SCAN+rVV10", "program": "our DFT code", "energy_above_hull_meV_per_atom": 162, "magnetic_order": "none"}, "notes_on_the_results": {"notes": ["What a shell has below the lowest energy that is counted, as in the 2s bands of N, O and F, is left out, so its count can be short. That limit may run through a band here, so the marks and centres of N 2p and H 1s may depend on it.", "The remaining notes are on the crystal's structure and ground state.", "In our tests on crystals of molecules, so narrow a gap in r²SCAN+rVV10 was typically 25 to 40% narrower than HSE06's, which may itself be too narrow."]}, "run_times": {"this_property": ["Our DFT code, r²SCAN+rVV10 single point with density of states (56 atoms, 36 k-points, 294-point k-mesh for the density of states): 2.9 min on 16 vCPUs (AMD EPYC)."]}}